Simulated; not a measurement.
{"formula": "Rb6CeCl8", "space_group": "Fm-3m", "property": "relaxed structure and formation energy", "method": {"name": "r²SCAN+U (U = 1 eV on Ce)", "program": "dft", "known_error": "On oxides and halides of Ce and uranium in our tests, it missed measured formation enthalpies by 0.04 eV per atom on average."}, "notes": ["A learned potential took the relaxation's first steps, and DFT finished it. No distortion of lower symmetry was looked for, except any that an order of spins or orbitals brings, so the crystal may be unstable against one.", "The hull is built from a list of measured and predicted phases of these elements, in the same method. Most of those were relaxed by a learned potential and then loosely by DFT, which in a few left the potential's cell as it was.", "The energies of the metals with a U, and of O₂, F₂ and Cl₂, each have a shift that is fitted to measured formation enthalpies.", "The states at the Fermi level are averaged over about 0.1 eV.", "A label such as Cl1 counts that element's sites, in the structure's order.", "The formation energy is relative to bcc Rb, Ce's fitted energy and Cl₂'s fitted energy.", "Our list of phases has no other structure of this formula, so none was compared.", "r²SCAN+U can choose the wrong magnetic order, or give one to a crystal that really has none."], "caution": "Some of these results are doubtful; see the notes after them.", "structure": {"cell": {"a": 13.31}, "sites": [["Rb", "24d", 0, 0.25, 0.25], ["Ce", "4a", 0, 0, 0], ["Cl", "8c", 0.25, 0.25, 0.25], ["Cl", "24e", 0.2175, 0, 0]], "relaxed_in": "r²SCAN+U (U = 1 eV on Ce)", "before_relaxation": {"source": "a calculated one from the Alexandria database", "space_group": "Fm-3m", "cell": {"a": 13.53}, "sites": [["Rb", "24d", 0, 0.25, 0.25], ["Ce", "4a", 0, 0, 0], ["Cl", "8c", 0.25, 0.25, 0.25], ["Cl", "24e", 0.2118, 0, 0]]}}, "values": {"formation_energy_eV_per_atom": -2.228, "energy_above_hull_meV_per_atom": 48, "band_gap_eV": 0.0, "states_at_fermi_level_per_eV_per_atom": 0.41, "unenhanced_sommerfeld_coefficient_mJ_per_K2_per_mol_of_atoms": 0.96, "density_g_per_cm3": 2.64, "volume_Å3_per_atom": 39.3, "magnetic_order": "ferromagnetic", "kind_of_order_is_decided_in_this_method": false, "net_moment_μB_per_formula_unit": 1.69, "dimensions_of_bonding": 3, "is_polar": false, "nearest_neighbours_Å": {"Ce–Cl": 2.9, "Rb–Cl": 3.33}, "neighbours": {"Rb": "6 Cl (2 at 3.33 and 4 at 3.36 Å) [RbCl₆ octahedron, angles 75 to 105°]", "Ce": "6 Cl at 2.90 Å [CeCl₆ octahedron]", "Cl1": "6 Rb at 3.33 Å", "Cl2": "1 Ce at 2.90 Å and 4 Rb at 3.36 Å"}, "lowest_mixture_of_other_formulas": [{"formula": "RbCl", "space_group": "Fm-3m", "share_of_atoms": 0.622, "formation_energy_eV_per_atom": -2.213, "structure_is_from": "the Materials Project"}, {"formula": "Rb2CeCl5", "space_group": "Pnma", "share_of_atoms": 0.356, "formation_energy_eV_per_atom": -2.529, "structure_is_from": "the Materials Project"}, {"formula": "Ce", "share_of_atoms": 0.022}], "energy_above_that_mixture_meV_per_atom": 48}, "notes_on_the_results": {"notes": ["The lowest calculated mixture of competing phases rests on the fitted energy of Ce, with which that metal's compounds are usually off by 0.1 eV for each of its atoms, and seldom by over 0.3. Alloys and other metal-rich compounds of Ce are left out in r²SCAN+U, and one of them might lower the mixture.", "The magnetic order is undecided, since the lowest states are too close to rank with confidence. The spins lie 9.4 Å or more apart and hardly couple, so they would be paramagnetic at all but the lowest temperatures.", "Occupations of the f shells' natural orbitals, out of 1 for each spin, with U = 1 eV on Ce: Ce, majority 0.98, 0.63, 0.01 × 2, 0.00 × 3 and minority 0.01 × 3, 0.00 × 4.", "The electrons with a U may settle in several states, and this is the lowest that a search found in this cell. The orbitals with a U have less symmetry than the starting structure, and the atoms were free to follow. The moment on Ce is the spin alone, without the orbital moment, which opposes the spin and is usually larger.", "Its Fermi level lies about 0.8 eV above a gap of about 5.2 eV, with 2 electrons between them for every 15 atoms.", "The crystal comes out as a metal with its U, which suits insulators: a U favours moments, and an order of charges or orbitals that would open a gap can be missed."]}, "run_times": {"relaxation_and_ground_state": ["The learned potential PET-MAD, first guess at the structure, which DFT may not use (15 atoms): 12 s on 4 vCPUs (AMD EPYC).", "r²SCAN+U single point, 8 runs (15 atoms): from 11 s (3×3×3 k-mesh, light settings) to 33 s (3×3×3 k-mesh, spin-polarised, light settings) on 4 vCPUs (AMD EPYC), summing to 2.9 min.", "r²SCAN+U single point, 3 runs (spin-polarised, light settings): from 20 s to 80 s (both of those: 30 atoms, 32 k-points) on 16 vCPUs, summing to 2.2 min.", "r²SCAN+U search for the lowest filling of the orbitals, 2 runs (15 atoms, spin-polarised, light settings): 12 s (9 k-points) and 2.2 min (2×2×2 k-mesh) on 4 vCPUs (AMD EPYC).", "r²SCAN+U relaxation, 5 runs (spin-polarised): from 52 s (15 atoms, 4×4×4 k-mesh, 5 steps) to 3.4 min (30 atoms, 108 k-points, 3 steps) on 16 vCPUs, summing to 7.5 min.", "r²SCAN+U single point with band energies (15 atoms, 6×6×6 k-mesh, bands at 60 k-points, spin-polarised): 87 s on 16 vCPUs (Intel Xeon).", "Together these used 3.3 vCPU-hours."]}}